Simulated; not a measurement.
{"formula": "TiPdAuZn", "space_group": "F-43m", "property": "Mössbauer parameters", "of": {"nucleus": "197Au"}, "method": {"name": "r²SCAN", "program": "dft", "known_error": "In our tests on ten salts, and no alloy, its splittings missed the measured ones by 0.4 mm/s on average, and by as much where they were small."}, "notes": ["The parameters are for atoms at rest. They are calculated with harder PAW data than usual. Velocities are for the γ ray of 77.3 keV.", "The line was fitted to shifts from −1.47 to +2.45 mm/s, so one outside that range may be further off.", "The values leave out spin–orbit coupling."], "structure": {"cell": {"a": 6.276}, "sites": [["Ti", "4a", 0, 0, 0], ["Pd", "4c", 0.25, 0.25, 0.25], ["Au", "4d", 0.75, 0.75, 0.75], ["Zn", "4b", 0.5, 0.5, 0.5]], "relaxed_in": "r²SCAN", "starting_structure": "a calculated one from the Open Quantum Materials Database"}, "values": {"sites": {"Au": {"isomer_shift_mm_per_s": null, "quadrupole_splitting_mm_per_s": 0}}}, "ground_state": {"method": "r²SCAN", "program": "dft", "energy_above_hull_meV_per_atom": 56, "magnetic_order": "none"}, "notes_on_the_results": {"notes": ["At Au the isomer shift comes out as +4.58 mm/s.", "By Löwdin's projections, Au's d orbitals hold 9.61 electrons. These counts move charge from anions to cations, so they compare only between sites with like neighbours, and to about 0.03 electron.", "The isomer shift is against a source in Pt, from the density at the nucleus by a straight line that is fitted to the measured shifts of 12 sites. It misses those by nearly a fifth of their range, so the shift isn't given as a value."]}, "run_times": {"this_property": ["r²SCAN single point with electric field gradients, 2 runs (4 atoms, 800 eV cutoff): 38 s (19×19×19 k-mesh) and 72 s (25×25×25 k-mesh) on 4 vCPUs (AMD EPYC).", "r²SCAN single point (4 atoms, 15×15×15 k-mesh): 14 s on 4 vCPUs (AMD EPYC).", "Together these used 8.3 vCPU-minutes."]}}